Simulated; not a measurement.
{"title": "The residual resistivity of Al (fcc) with Sn on sites of Al, 5.8 for each 100 of all its sites", "composition, at.%": {"Al": 94.2, "Sn": 5.8}, "the perfect crystal": "Al (fcc), Fm-3m (225)", "series": ["The residual resistivity of Al (fcc) with Sn on sites of Al", "The residual resistivity of Al (fcc) with defects, about 6 for each 100 of all the crystal's sites", "The residual resistivity of metals with Sn on sites of the host, about 6 for each 100 of all the crystal's sites"], "method": "The Kubo–Greenwood formula, summed by our own script on the levels and velocities of plane-wave PAW DFT in VASP 6.6.1, in r²SCAN, PBEsol and LDA, all on structures that PBEsol relaxed at 400 eV on 2×2×2 k-points. Each method has one self-consistent run on each cell, on 8 other inequivalent k-points, at 400 eV, with a Gaussian smearing of 0.1 eV and the PBE PAW datasets Al and Sn. The runs have no spin, and no moments were tried. A periodic cell conducts perfectly by itself, so each one's conductivity, as a mean over directions, was summed with an added scattering rate η of 0.1 to 0.5 eV (a Lorentzian's half width), and fitted to 1/(ρ + aη) + cη. The result is the cells' mean ρ, and the extrapolation is our own. The atoms are at rest, so it leaves out phonons, as well as grain boundaries, surfaces, spin–orbit coupling and localisation beyond the cell.", "structures found by": "Three supercells of different shapes each had 208 Al sites. In each, 12 random Al atoms were replaced by Sn. Each cell was shaken and relaxed on the learned potential PET-MAD, and PBEsol then relaxed its atoms and its cell. The disorder is frozen in, and wasn't annealed. We didn't calculate whether the crystal would hold so much, or would hold it in this form, so a real film may instead have other defects, clusters or a second phase.", "our tests": "We compared about 680 of our results with about 3 defects for each 100 sites, in PBEsol, with the dilute limit by another method and program, which they needn't match exactly. In hosts with ample carriers, about 530 defects with no spin gave a median of 0.99 times that limit, with four fifths between 0.78 and 1.22 times, and all between 0.3 and 2.5. Another 70 weak scatterers, whose limit is under 5 µΩ·cm, gave 0.8 to 2.3 times, and 34 that were run with spin 0.2 to 1.9. In semimetals and other hosts with few carriers, 46 gave 0.1 to 3.3 times. That leaves out the cases that we call unresolved and ten whose guests lay in another place, and no larger amount was compared. The functionals share these errors, so their spread is no bound on them.", "lab check": "This method narrowly passed its lab check on crystals. r²SCAN (or PBEsol, for three with moments) was off by a factor of 1.32 on average, where our limit for passing is 1.35, against the measured residual resistivities of 21 crystals with 2 to 26% of vacancies or solutes. It gave 0.6 to 1.3 times the measured value, but 3.5 times for one nitride whose perfect crystal is unstable. It put in the right order all ten pairs that differ only in amount, and whose measured values differ by over 20%. None had interstitials or exchanged atoms, and none was of NiAl, TiN, Ru, Mo, Rh or Ir.", "results": {"r²SCAN": {"the residual resistivity, in µΩ·cm": 2.2, "the same from each cell alone, µΩ·cm": [2.5, 2.0, 2.1], "the same from η of 0.2 to 0.6 eV, µΩ·cm": 2.5, "the same for the perfect crystal, which should give zero, µΩ·cm": 0.0, "states at the Fermi level, per eV and atom": 0.39, "the perfect crystal's states there": 0.41}, "PBEsol": {"the residual resistivity, in µΩ·cm": 2.1, "the same from each cell alone, µΩ·cm": [2.3, 2.0, 2.0], "the same from η of 0.2 to 0.6 eV, µΩ·cm": 2.3, "the same for the perfect crystal, which should give zero, µΩ·cm": 0.1, "states at the Fermi level, per eV and atom": 0.42, "the perfect crystal's states there": 0.43}, "LDA": {"the residual resistivity, in µΩ·cm": 2.1, "the same from each cell alone, µΩ·cm": [2.3, 2.0, 2.0], "the same from η of 0.2 to 0.6 eV, µΩ·cm": 2.3, "the same for the perfect crystal, which should give zero, µΩ·cm": 0.1, "states at the Fermi level, per eV and atom": 0.42, "the perfect crystal's states there": 0.42}}, "the methods' range, as % of their mean": 5, "the resistivity over the number of defects for each 100 of all the sites, µΩ·cm": {"r²SCAN": 0.38, "PBEsol": 0.36, "LDA": 0.36}, "each element's rough share of the states at the Fermi level within the atoms' spheres, in r²SCAN, %": {"Al": 82, "Sn": 18}, "the relaxed cells, in PBEsol": {"density, g/cm³": 3.18, "the perfect crystal's density, g/cm³": 2.76, "swelling over the perfect crystal with as many sites, % by volume (unsure by 0.5 points or more)": 3.9, "the largest principal strain of any cell against the perfect crystal, at equal volumes, % (unsure by up to 2 points)": 0.2, "rms move of the atoms from their sites, Å": 0.09, "shortest and typical distance from an atom of the first element to the nearest of the second, Å": {"Sn–Sn": [3.06, 3.66], "Sn–Al": [2.84, 2.89], "Al–Al": [2.73, 2.8]}}, "the first cell": {"vectors, Å": [[4.074, -10.161, 10.148], [4.076, -8.156, -12.206], [14.282, 6.114, 0.007]], "atoms, Å": [["Al", 18.36, -4.08, -10.15], ["Al", 18.34, -6.11, -8.16], ["Al", 18.37, -8.13, -6.15], ["Al", 16.38, -12.23, -4.1], ["Al", 18.38, -10.11, -4.16], ["Al", 20.41, -8.12, -4.12], ["Al", 16.32, -14.33, -2.09], ["Al", 20.46, -10.11, -2.07], ["Al", 12.29, -6.13, -10.19], ["Al", 14.29, -4.15, -10.12], ["Al", 16.39, -2.06, -10.08], ["Al", 10.11, -10.16, -8.26], ["Al", 12.3, -8.18, -8.22], ["Al", 14.31, -6.15, -8.13], ["Al", 16.31, -4.12, -8.15], ["Al", 10.16, -12.23, -6.07], ["Al", 12.23, -10.14, -6.05], ["Al", 14.28, -8.16, -6.11], ["Al", 16.31, -6.14, -6.11], ["Al", 18.3, -4.11, -6.17], ["Al", 10.16, -14.3, -4.09], ["Al", 12.16, -12.23, -4.0], ["Al", 14.27, -10.1, -4.03], ["Al", 16.3, -8.13, -4.08], ["Al", 18.31, -6.18, -4.09], ["Al", 10.14, -16.32, -2.08], ["Al", 12.2, -14.35, -2.12], ["Al", 14.36, -12.22, -2.15], ["Al", 16.29, -10.15, -2.13], ["Al", 18.42, -8.16, -2.1], ["Al", 16.31, -12.17, -0.04], ["Al", 18.47, -10.15, 0.08], ["Al", 20.42, -8.13, 0.03], ["Al", 6.06, -8.16, -10.2], ["Al", 8.13, -6.17, -10.27], ["Al", 10.29, -4.15, -10.29], ["Al", 6.1, -10.18, -8.14], ["Al", 8.07, -8.11, -8.23], ["Al", 10.29, -6.1, -8.23], ["Al", 12.32, -4.14, -8.14], ["Al", 14.28, -2.06, -8.15], ["Al", 16.36, 0.0, -8.07], ["Al", 6.11, -12.3, -6.22], ["Al", 8.14, -10.25, -6.2], ["Al", 12.33, -6.08, -6.1], ["Al", 14.32, -4.09, -6.11], ["Al", 16.31, -2.08, -6.16], ["Al", 8.16, -12.31, -4.12], ["Al", 10.13, -10.22, -4.03], ["Al", 12.27, -8.07, -4.05], ["Al", 14.3, -6.08, -4.08], ["Al", 16.35, -4.07, -4.11], ["Al", 8.13, -14.27, -2.07], ["Al", 10.07, -12.24, -2.11], ["Al", 12.2, -10.07, -2.14], ["Al", 14.24, -8.07, -2.09], ["Al", 16.32, -6.03, -2.1], ["Al", 18.34, -4.09, -1.98], ["Al", 8.1, -16.3, -0.02], ["Al", 10.06, -14.33, -0.09], ["Al", 14.26, -10.1, -0.1], ["Al", 18.44, -6.03, 0.02], ["Al", 16.4, -10.13, 2.08], ["Al", 18.45, -8.08, 2.1], ["Al", 4.07, -8.19, -8.13], ["Al", 6.0, -6.18, -8.18], ["Al", 6.11, -8.13, -6.16], ["Al", 8.04, -6.15, -6.01], ["Al", 10.27, -4.19, -5.99], ["Al", 12.37, -2.07, -6.03], ["Al", 14.27, 0.0, -6.13], ["Al", 8.14, -8.09, -3.95], ["Al", 10.2, -6.07, -3.97], ["Al", 12.27, -4.1, -4.04], ["Al", 14.26, -2.12, -4.03], ["Al", 6.13, -12.29, -1.98], ["Al", 8.19, -10.18, -1.98], ["Al", 10.2, -8.11, -2.03], ["Al", 12.25, -6.1, -2.01], ["Al", 14.26, -4.1, -2.03], ["Al", 16.31, -2.19, -2.02], ["Al", 8.17, -12.21, 0.0], ["Al", 10.12, -10.08, 0.0], ["Al", 12.24, -8.14, -0.01], ["Al", 14.23, -6.04, 0.01], ["Al", 16.31, -4.1, 0.03], ["Al", 8.16, -14.23, 2.02], ["Al", 10.1, -12.13, 2.09], ["Al", 12.17, -10.09, 2.09], ["Al", 14.23, -8.14, 2.08], ["Al", 16.33, -6.02, 2.11], ["Al", 18.38, -4.06, 2.05], ["Al", 14.29, -10.07, 4.14], ["Al", 16.33, -8.09, 4.04], ["Al", 18.37, -6.05, 4.07], ["Al", 4.12, -6.12, -6.14], ["Al", 6.0, -4.05, -6.02], ["Al", 8.08, -1.96, -5.97], ["Al", 4.07, -8.16, -4.09], ["Al", 6.07, -6.12, -4.05], ["Al", 8.13, -4.11, -4.11], ["Al", 10.28, -2.04, -4.14], ["Al", 12.27, 0.01, -4.09], ["Al", 14.22, 2.12, -4.08], ["Al", 6.12, -8.1, -1.97], ["Al", 8.14, -6.05, -2.0], ["Al", 10.25, -4.1, -2.0], ["Al", 12.21, -2.05, -2.04], ["Al", 14.13, -0.01, -2.03], ["Al", 6.15, -10.17, -0.02], ["Al", 8.14, -8.11, -0.03], ["Al", 10.21, -6.12, 0.0], ["Al", 12.24, -4.07, 0.0], ["Al", 14.21, -2.11, -0.01], ["Al", 6.14, -12.17, 2.02], ["Al", 8.13, -10.13, 2.03], ["Al", 10.18, -8.13, 2.01], ["Al", 12.25, -6.11, 2.01], ["Al", 14.28, -4.07, 2.04], ["Al", 16.31, -2.11, 2.07], ["Al", 8.12, -12.15, 4.06], ["Al", 10.15, -10.1, 4.08], ["Al", 12.24, -8.11, 4.06], ["Al", 14.28, -6.09, 4.06], ["Al", 16.31, -4.05, 4.1], ["Al", 14.33, -8.12, 6.09], ["Al", 16.31, -6.07, 6.07], ["Al", 18.37, -4.05, 6.07], ["Al", 6.15, -14.16, 4.03], ["Al", 4.1, -4.0, -4.03], ["Al", 6.04, -1.98, -4.09], ["Al", 8.15, 0.1, -4.09], ["Al", 4.18, -6.12, -2.02], ["Al", 6.08, -4.09, -2.02], ["Al", 10.29, 0.07, -2.04], ["Al", 12.26, 2.07, -2.04], ["Al", 14.26, 4.11, -2.04], ["Al", 4.12, -8.22, 0.02], ["Al", 6.09, -6.1, 0.03], ["Al", 8.16, -4.12, 0.08], ["Al", 10.29, -2.01, 0.05], ["Al", 12.26, 0.02, 0.02], ["Al", 14.24, 2.08, 0.01], ["Al", 6.11, -8.16, 2.02], ["Al", 8.14, -6.19, 1.98], ["Al", 10.27, -4.07, 1.99], ["Al", 12.28, -2.02, 2.04], ["Al", 14.24, 0.0, 2.08], ["Al", 6.11, -10.15, 4.05], ["Al", 8.14, -8.12, 4.06], ["Al", 10.24, -6.18, 4.0], ["Al", 12.29, -4.06, 4.01], ["Al", 14.29, -2.03, 4.07], ["Al", 16.32, -0.01, 4.01], ["Al", 6.1, -12.17, 6.07], ["Al", 8.12, -10.14, 6.08], ["Al", 10.18, -8.1, 6.09], ["Al", 12.31, -6.18, 6.08], ["Al", 14.27, -4.05, 6.09], ["Al", 16.32, -2.0, 6.07], ["Al", 12.26, -8.15, 8.11], ["Al", 14.31, -6.14, 8.07], ["Al", 16.38, -4.03, 8.04], ["Al", 2.01, -3.91, -2.03], ["Al", 4.09, -1.99, -2.03], ["Al", 6.06, 0.07, -2.04], ["Al", 4.08, -4.0, -0.03], ["Al", 6.06, -1.99, 0.04], ["Al", 8.19, 0.09, 0.02], ["Al", 10.25, 2.06, -0.01], ["Al", 12.31, 4.03, 0.0], ["Al", 4.11, -6.13, 2.06], ["Al", 6.02, -4.06, 1.94], ["Al", 8.17, -1.95, 1.91], ["Al", 10.25, 0.04, 2.01], ["Al", 12.26, 2.04, 2.04], ["Al", 4.06, -8.17, 4.05], ["Al", 6.05, -6.18, 4.07], ["Al", 10.27, -1.94, 3.99], ["Al", 12.26, 0.02, 4.07], ["Al", 6.08, -8.16, 6.09], ["Al", 8.09, -6.19, 6.15], ["Al", 12.3, -1.95, 6.09], ["Al", 6.09, -10.18, 8.12], ["Al", 8.11, -8.17, 8.12], ["Al", 10.2, -6.2, 8.18], ["Al", 2.01, -2.02, 0.01], ["Al", 4.04, -0.02, -0.01], ["Al", 6.12, 1.98, 0.0], ["Al", 2.04, -4.02, 2.08], ["Al", 4.02, -2.01, 2.02], ["Al", 6.11, 0.02, 2.02], ["Al", 4.1, -4.09, 4.04], ["Al", 4.07, -6.13, 6.06], ["Al", 4.07, -8.13, 8.09], ["Al", 22.4, -12.21, -2.06], ["Sn", 18.42, -12.21, -2.04], ["Sn", 10.17, -8.11, -6.13], ["Sn", 12.16, -12.16, -0.16], ["Sn", 16.37, -8.08, -0.01], ["Sn", 14.36, -12.15, 2.12], ["Sn", 8.08, -4.19, -8.08], ["Sn", 6.11, -10.22, -4.08], ["Sn", 16.3, 0.02, -4.01], ["Sn", 16.31, -0.01, -0.03], ["Sn", 8.18, -2.02, -2.04], ["Sn", 8.08, -4.06, 3.96], ["Sn", 10.25, -4.08, 6.15]]}, "run_times": ["relaxations with the learned potential PET-MAD, and not DFT, 4 runs (208 atoms): 32 to 49 s each on 4 vCPUs (AMD EPYC).", "PBEsol relaxation, in VASP, 4 runs (208 atoms): 220 to 449 s each on 32 vCPUs (AMD EPYC, Intel Xeon).", "r²SCAN single point with optical matrix elements, in VASP, 6 runs (208 atoms): 614 to 1,725 s each on 32 vCPUs (AMD EPYC).", "PBEsol single point with optical matrix elements, in VASP, 6 runs (208 atoms): 307 to 1,129 s each on 32 vCPUs (AMD EPYC, Intel Xeon).", "LDA single point with optical matrix elements, in VASP, 6 runs (208 atoms): 200 to 846 s each on 32 vCPUs (AMD EPYC, Intel Xeon)."]}